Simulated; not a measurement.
{"formula": "CsCoNpSe3", "space_group": "Cmcm", "property": "effective masses", "method": {"name": "r²SCAN+rVV10 without spin–orbit coupling or phonons, as the bare bands' conductivity masses, averaged over each edge's carriers at 300 K", "program": "The DFT code and BoltzTraP2 26.3.1"}, "notes": ["A carrier's mass is the harmonic mean over directions.", "The distance to the next band is the least at one k-point, among the states within 0.1 eV of the edge.", "The masses are averaged over magnetic domains.", "The moments are held in their order, which a real crystal may have lost at 300 K. Another order, even of nearly the same energy, can halve or double a heavy mass.", "Values are capped at 50 mₑ. A heavier mass is only rough, and the interpolation's noise can make it far too light.", "In reality an actinide's 5f bands are much changed by spin–orbit coupling and by correlation, which are left out, so the figures for any edge that is made of them are only a rough guide.", "The remaining notes are on the crystal's structure and ground state.", "A partly filled 5f shell has several states in r²SCAN, and a calculation can end in one that is up to 0.1 eV per atom above the lowest, with another gap and another ranking of the magnetic orders.", "The ground state's moments on neptunium are the spins alone, without the orbital moments that spin–orbit coupling brings. The real moments on neptunium, and their order, may be quite different, or they may vanish.", "r²SCAN puts the filled 5f levels of neptunium too high and the empty ones too low, so the real gap may be much wider than r²SCAN's.", "r²SCAN+rVV10 can choose the wrong magnetic order, or give one to a crystal that really has none."], "caution": "Some of these results are doubtful; see the notes after them.", "values": {"electron_mass_mₑ": 2.1, "electron_masses_by_direction_mₑ": {"along c": 1.0, "along a": 2.3, "along b": 44}, "electron_density_of_states_mass_mₑ": 6.0, "effective_density_of_conduction_states_at_300_K_per_cm3": 3.7e+20, "distance_to_the_next_conduction_band_of_its_spin_eV": 0.11, "hole_mass_mₑ": 3.5, "hole_masses_by_direction_mₑ": {"along c": 2.1, "along a": 2.7, "along b": "over 50"}, "hole_density_of_states_mass_mₑ": 4.5, "effective_density_of_valence_states_at_300_K_per_cm3": 2.4e+20, "distance_to_the_next_valence_band_of_its_spin_eV": 0.0}, "structure": {"cell": {"a": 4.096, "b": 15.846, "c": 10.756}, "sites": [["Cs", "4c", 0, 0.2629, 0.25], ["Co", "4c", 0, 0.5395, 0.25], ["Np", "4a", 0, 0, 0], ["Se", "4c", 0, 0.947, 0.25], ["Se", "8f", 0, 0.3802, 0.5604]], "relaxed_in": "r²SCAN+rVV10", "starting_structure": "a calculated one from the Open Quantum Materials Database"}, "ground_state": {"method": "r²SCAN+rVV10", "program": "dft", "energy_above_hull_meV_per_atom": 0, "magnetic_order": "antiferromagnetic"}, "notes_on_the_results": {"notes": ["Holes: 2.09 mₑ along c, 2.71 along a and 100 along b, with a harmonic mean of 3.50. Their density-of-states mass, with all bands and valleys, is 4.46 mₑ. At the edge's own wavevector, the next band of its spin lies 0.19 eV lower. Among the states within 0.1 eV of the edge, that vertical distance falls to zero.", "The gap of these bands, 0.44 eV, is well under HSE06's, 0.84, so their edges may be other states than the real ones, or have other shapes.", "The real crystal may be a metal, without these band edges.", "The magnetic cell is twice as large as the crystal's primitive cell. That folds the bands, so the next band can be the same one, brought from another wavevector.", "The remaining notes are on the crystal's structure and ground state.", "In its magnetic order, a distortion strains the crystal by up to 0.5% and shifts atoms by up to 0.02 Å, which is averaged out in the structure that is given.", "The ground state's band edges weren't searched for again with spin–orbit coupling, so its gap with that may be too wide."], "on_the_method": {"known_error": "We have no test on magnets or on bands as narrow as its holes', whose masses depend strongly on the functional, and whose real carriers often hop as small polarons."}}, "run_times": {"this_property": ["r²SCAN+rVV10 single point with band energies, 7 runs (24 atoms, 72 k-points, spin-polarised): from 8.2 min (bands at 38 k-points) to 16 min (bands at 269 k-points) on 16 vCPUs, summing to 83 min.", "BoltzTraP2, band interpolation and Boltzmann transport (24 atoms, 16 bands, 692 irreducible k-points): 22 s on 4 vCPUs (AMD EPYC).", "Together these used 22 vCPU-hours."]}}